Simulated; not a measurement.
{"material": "amorphous Si₅₂Ge₄₈ oxide", "family": "silicate glasses and oxynitrides", "design": {"base": "Si", "second": "Ge", "second_percent": 48, "third": null, "third_percent": 0, "fourth": null, "fourth_percent": 0, "nitrogen": 0}, "nominal_atomic_percent": {"Ge": 16.0, "O": 66.67, "Si": 17.33}, "method": "One cell of this glass, which learned potentials quenched from the melt and DFT then relaxed. One cell's values scatter about the glass's. Springs kept the hot anions from pairing. So fast a quench leaves more disorder than a real glass has, and the composition may really crystallise or unmix. VASP then calculated the cells in r²SCAN+rVV10 at one k-point, without spin. A cell counts as relaxed if no force is over 0.15 eV/Å. A learned potential proposes how the ions follow a strain or a field, and directions in which it slides are pinned. That can leave one cell's modulus a fifth too high. The moduli are Voigt's averages, an upper bound. Neighbours are counted within 1.32 times the cation's usual distance to its three nearest anions, and their means are over the cations. The mean bond length averages each kind of bond's median. The formation energy is from the elements' crystals and molecules, whose runs had their own cutoff and k-meshes, with no correction. The electrons' responses are plain r²SCAN's. The spectrum is of independent electrons on a finer mesh, with the empty bands raised by HSE06's shift. Tauc's line is fitted where α is 30,000 to 200,000 per cm, and no gap is given where it ends well below the cells' lowest transitions. The index is at 633 nm, from ε∞ in a finite field, with that spectrum's dispersion.", "check_against_measurements": {"summary": "Against measurements on dense films and bulk glasses of oxides and oxynitrides, this method's mean error, and its root-mean-square error in a change, were: density 1% low and 5% (45 cases); Young's modulus 18% low and 21% (29 cases); index 1% high and 3% (34 cases); dielectric constant κ 3% low and 37% (76 cases); Tauc gap 13% low and 23% (31 cases, and 1 with no value). Over amorphous materials of all sorts, they were 1% high and 2% for 50 bond lengths, and 1% high and 13% for 53 coordination numbers. No formation energy or thermal conductivity was compared.", "properties": {"density": {"bar": "met", "least_change_taken_as_resolved": "12%"}, "Young's modulus": {"bar": "missed, with an error in a change of 21% (23% among films), against a bar of 11% and 64% for predicting no change", "least_change_taken_as_resolved": "26%"}, "refractive index": {"bar": "missed, with an error in a change of 4.1% among films, against a bar of 3.5% and 19% for predicting no change", "least_change_taken_as_resolved": "7%"}, "dielectric constant κ": {"bar": "missed, with an error in a change of 37% (45% among films), against a bar of 15% and 90% for predicting no change", "least_change_taken_as_resolved": "57%"}, "Tauc gap": {"bar": "missed, with an error in a change of 23%, against a bar of 9% and 39% for predicting no change", "least_change_taken_as_resolved": "26%"}, "mean bond length": {"bar": "missed, with an error in a change of 2.7% among films, against a bar of 2% and 22% for predicting no change", "least_change_taken_as_resolved": "4%"}, "mean coordination number": {"bar": "missed, with an error in a change of 13% (15% among films), against a bar of 10% and 69% for predicting no change", "least_change_taken_as_resolved": "17%"}}}, "atoms_in_the_cell": {"Ge": 16, "O": 66, "Si": 17}, "density_g_per_cm3": 3.176, "youngs_modulus_gpa": 68.298, "mean_coordination": 4.0, "mean_bond_length_angstrom": 1.685, "formation_energy_ev_per_atom": -2.352, "bulk_modulus_gpa": 37.454, "shear_modulus_gpa": 28.551, "failures": [], "structure_from_the_learned_potential": {"cubic_cell_side_angstrom": 11.283, "positions_angstrom": {"Ge": [[7.403, 2.297, 5.88], [10.24, 10.859, 1.267], [6.278, 4.646, 7.597], [9.738, 6.305, 3.934], [8.506, 9.379, 3.997], [3.987, 1.589, 3.803], [3.063, 8.015, 10.073], [2.587, 8.299, 1.973], [8.617, 7.623, 9.087], [6.33, 3.838, 10.872], [5.992, 8.152, 10.646], [1.503, 0.771, 2.299], [8.86, 1.217, 3.229], [3.795, 6.226, 6.307], [2.594, 2.04, 8.917], [10.906, 3.02, 1.389]], "O": [[7.832, 4.537, 0.256], [7.103, 9.298, 0.064], [7.457, 9.206, 5.358], [10.228, 2.512, 11.109], [6.8, 9.754, 7.847], [4.818, 0.371, 2.875], [9.661, 8.053, 3.987], [7.012, 7.163, 9.633], [2.463, 5.907, 7.384], [3.205, 6.256, 9.921], [7.514, 9.097, 2.596], [0.241, 10.01, 8.243], [4.167, 9.154, 2.052], [2.518, 1.228, 7.358], [5.008, 4.619, 0.418], [10.014, 2.536, 2.867], [4.394, 3.194, 3.26], [0.994, 1.864, 9.554], [9.118, 5.41, 2.556], [4.384, 1.412, 5.474], [4.623, 8.791, 9.818], [6.096, 2.18, 0.042], [0.145, 5.971, 3.852], [7.072, 0.887, 6.841], [4.669, 11.103, 7.491], [2.25, 8.606, 0.232], [6.155, 3.478, 6.275], [0.849, 5.286, 9.35], [0.12, 4.694, 1.443], [1.163, 2.192, 1.372], [9.918, 0.618, 9.109], [6.614, 5.723, 2.242], [2.059, 4.41, 3.193], [9.194, 10.991, 4.127], [5.051, 11.084, 0.342], [4.137, 5.807, 2.638], [3.659, 7.788, 5.531], [5.17, 7.203, 0.599], [2.25, 1.302, 3.778], [7.943, 5.119, 7.641], [5.248, 6.019, 7.271], [2.965, 3.753, 8.838], [8.431, 7.769, 7.347], [10.494, 4.924, 7.379], [8.972, 5.551, 5.276], [0.108, 11.042, 2.588], [9.668, 6.313, 9.557], [9.689, 9.236, 1.092], [3.805, 4.969, 5.118], [7.528, 1.914, 4.15], [0.012, 7.394, 7.947], [1.259, 8.693, 6.141], [8.772, 0.524, 1.593], [6.031, 3.882, 9.153], [2.316, 8.569, 8.607], [8.938, 3.061, 6.281], [9.295, 9.228, 9.5], [1.769, 6.74, 1.901], [3.043, 10.431, 5.558], [2.069, 8.831, 3.602], [8.291, 7.139, 0.82], [11.216, 0.041, 11.199], [9.222, 10.286, 7.082], [2.659, 11.147, 1.387], [3.83, 1.42, 9.97], [6.284, 0.52, 9.382]], "Si": [[10.92, 1.312, 10.209], [10.902, 5.956, 8.559], [1.013, 5.476, 2.573], [5.284, 0.995, 10.556], [2.529, 8.931, 5.171], [6.212, 11.26, 7.875], [9.976, 10.375, 8.52], [4.207, 10.744, 1.67], [2.407, 5.27, 8.89], [5.215, 5.84, 1.452], [3.589, 0.383, 6.459], [8.152, 8.72, 1.155], [0.971, 8.662, 7.73], [9.105, 4.654, 6.609], [3.612, 4.583, 3.576], [7.984, 9.248, 6.874], [8.008, 5.668, 1.435]]}}, "structure_relaxed_by_dft": {"cubic_cell_side_angstrom": 11.212, "positions_angstrom": {"Ge": [[7.321, 2.255, 5.837], [10.186, 10.8, 1.259], [6.237, 4.621, 7.578], [9.718, 6.281, 3.941], [8.424, 9.324, 3.98], [4.026, 1.604, 3.774], [3.048, 8.013, 9.991], [2.569, 8.272, 1.937], [8.555, 7.52, 9.025], [6.272, 3.815, 10.854], [5.959, 8.117, 10.553], [1.515, 0.814, 2.283], [8.756, 1.225, 3.175], [3.755, 6.197, 6.275], [2.581, 2.027, 8.87], [10.809, 3.028, 1.337]], "O": [[7.795, 4.47, 0.301], [7.104, 9.251, 0.02], [7.336, 9.137, 5.318], [10.121, 2.513, 10.994], [6.747, 9.645, 7.847], [4.854, 0.376, 2.856], [9.61, 8.025, 4.03], [6.942, 7.063, 9.563], [2.442, 5.875, 7.374], [3.227, 6.25, 9.889], [7.459, 9.01, 2.563], [0.232, 9.951, 8.183], [4.161, 9.086, 2.075], [2.516, 1.258, 7.292], [4.962, 4.609, 0.48], [9.918, 2.54, 2.816], [4.435, 3.215, 3.247], [0.958, 1.857, 9.447], [9.081, 5.383, 2.575], [4.416, 1.381, 5.443], [4.604, 8.791, 9.725], [6.036, 2.157, 0.093], [0.203, 5.977, 3.798], [7.02, 0.815, 6.764], [4.617, 10.991, 7.457], [2.23, 8.633, 0.206], [6.086, 3.438, 6.271], [0.87, 5.248, 9.368], [0.092, 4.703, 1.379], [1.143, 2.203, 1.313], [9.8, 0.605, 9.029], [6.593, 5.745, 2.25], [2.066, 4.369, 3.088], [9.102, 10.944, 4.096], [5.051, 10.966, 0.331], [4.132, 5.844, 2.694], [3.613, 7.746, 5.476], [5.125, 7.2, 0.592], [2.277, 1.361, 3.752], [7.916, 5.041, 7.628], [5.237, 6.01, 7.206], [2.987, 3.733, 8.828], [8.36, 7.659, 7.279], [10.464, 4.82, 7.383], [8.977, 5.489, 5.277], [0.114, 11.018, 2.585], [9.602, 6.22, 9.537], [9.673, 9.16, 1.117], [3.696, 4.907, 5.121], [7.412, 1.926, 4.089], [11.21, 7.32, 7.922], [1.199, 8.62, 6.073], [8.684, 0.513, 1.542], [5.953, 3.879, 9.137], [2.315, 8.523, 8.503], [8.877, 2.987, 6.237], [9.234, 9.128, 9.435], [1.794, 6.698, 1.803], [2.989, 10.377, 5.502], [2.009, 8.792, 3.549], [8.275, 7.082, 0.781], [11.14, 0.041, 11.098], [9.145, 10.17, 7.009], [2.675, 11.099, 1.39], [3.79, 1.376, 9.933], [6.263, 0.549, 9.314]], "Si": [[10.817, 1.306, 10.11], [10.849, 5.877, 8.551], [1.023, 5.455, 2.496], [5.259, 0.973, 10.504], [2.473, 8.88, 5.114], [6.163, 11.155, 7.833], [9.889, 10.288, 8.452], [4.218, 10.667, 1.671], [2.421, 5.246, 8.885], [5.183, 5.858, 1.48], [3.568, 0.376, 6.41], [8.129, 8.658, 1.126], [0.942, 8.594, 7.666], [9.078, 4.57, 6.596], [3.592, 4.572, 3.557], [7.895, 9.14, 6.825], [7.983, 5.633, 1.442]]}}, "run_times": ["melt and quench on the learned potential PET-MAD-S 1.6 (with VASP's single points, to correct its pressure), 6 runs (99 to 102 atoms): 4,072 to 9,634 s each on 4 vCPUs (AMD EPYC, Intel Xeon).", "r²SCAN+rVV10 relaxation in VASP, 6 runs (99 to 102 atoms): 577 to 1,751 s each on 16 vCPUs (AMD EPYC, Intel Xeon).", "r²SCAN response to a field in VASP, 4 runs (99 to 102 atoms): 1,279 to 3,239 s each on 16 vCPUs (AMD EPYC, Intel Xeon).", "r²SCAN response to a field in VASP (again, by damped steps, as the Born charges had missed their sum rule), 3 runs (99 atoms): 2,596 to 4,060 s each on 16 vCPUs (AMD EPYC).", "r²SCAN+rVV10 force constants in VASP, 4 runs (99 to 102 atoms): 1,189 to 2,217 s each on 16 vCPUs (AMD EPYC, Intel Xeon).", "r²SCAN+rVV10 elastic constants in VASP, 6 runs (99 to 102 atoms): 1,390 to 2,364 s each on 16 vCPUs (AMD EPYC, Intel Xeon).", "HSE06 levels in VASP, 4 runs (99 to 102 atoms): 240 to 327 s each on 16 vCPUs (AMD EPYC, Intel Xeon).", "r²SCAN optical spectrum in VASP, 4 runs (99 to 102 atoms): 701 to 1,272 s each on 16 vCPUs (AMD EPYC)."]}